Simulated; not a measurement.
{"formula": "AuTi4N2S", "space_group": "P-6m2", "property": "Bader charges", "method": {"name": "r²SCAN, with Bader's analysis of the density", "program": "our DFT code", "known_error": "In our tests on over 100 crystals, our DFT code's and VASP's mean charges of an element differed by 0.01 e in the median, and by about 0.3 e at most, in perchlorates, where our DFT code's match a calculation with all the electrons."}, "notes": ["A Bader charge is not an oxidation state: in a salt it's usually smaller, and in an alloy it also counts how the atoms share the space.", "Our own script averages the atoms' charges, and gives any maximum of the density on a bond between two like atoms of a non-metal or metalloid to those atoms.", "Electrons between the atoms, as in an electride, count as an atom's unless the density has a maximum there.", "The values leave out spin–orbit coupling."], "values": {"mean_charges_e": {"Au": -1.23, "Ti": 1.6, "N": -1.92, "S": -1.34}, "mean_basin_volumes_Å3": {"Au": 24.1, "Ti": 9.0, "N": 11.8, "S": 18.2}}, "structure": {"cell": {"a": 3.107, "c": 12.183}, "sites": [["Au", "1a", 0, 0, 0], ["Ti", "2g", 0, 0, 0.3605], ["Ti", "2h", "1/3", "2/3", 0.1801], ["N", "2i", "2/3", "1/3", 0.2669], ["S", "1d", "1/3", "2/3", 0.5]], "relaxed_in": "r²SCAN", "starting_structure": "a calculated one from the Open Quantum Materials Database"}, "ground_state": {"method": "r²SCAN", "program": "our DFT code", "energy_above_hull_meV_per_atom": 53, "magnetic_order": "none"}, "run_times": {"this_property": ["Our DFT code, r²SCAN single point with Bader charges (8 atoms, 1,024 k-points): 23 s on 4 vCPUs (AMD EPYC)."]}}